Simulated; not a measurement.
{"formula": "BaAgAu2Sn", "space_group": "I-4m2", "property": "relaxed structure and formation energy", "method": {"name": "r²SCAN", "program": "dft", "known_error": "On alloys and other crystals with few anions or none in our tests, it missed measured formation enthalpies by 0.05 eV per atom and volumes by 1.5% on average. Its competing phases and elements may have used any of our builds. Put on one zero, their energies agreed within 0.13 meV per atom in nine of ten, but about one magnetic run in fifty ended in another state."}, "notes": ["A learned potential took the relaxation's first steps, and DFT finished it. No distortion of lower symmetry was looked for, except any that an order of spins or orbitals brings, so the crystal may be unstable against one.", "The values with spin–orbit coupling rest on a further run, with no atom moved. All the others leave it out.", "The hull is built from a list of measured and predicted phases of these elements, in the same method. Most of those were relaxed by a learned potential and then loosely by DFT, which in a few left the potential's cell as it was.", "In our tests the cohesive energies of 22 transition metals missed by 0.4 eV per atom on average, and a compound carries its elements' errors in proportion.", "The states at the Fermi level are averaged over about 0.1 eV.", "The formation energy is relative to bcc Ba, fcc Ag, fcc Au and grey Sn.", "Our list of phases has no other structure of this formula, so none was compared.", "r²SCAN puts grey tin, the reference for Sn, about 0.1 eV per atom too far below white tin, the metal (against the real difference in Mehl et al., arXiv:2010.07168). So a metal's formation energy can be about 0.1 eV too high for each Sn atom, as our fit to measured intermetallics also finds, with a wide scatter. That changes its energy above the hull only where elemental Sn is a competing phase."], "structure": {"cell": {"a": 4.561, "c": 12.153}, "sites": [["Ba", "2a", 0, 0, 0], ["Ag", "2c", 0, 0.5, 0.25], ["Au", "4e", 0, 0, 0.3864], ["Sn", "2d", 0, 0.5, 0.75]], "relaxed_in": "r²SCAN", "before_relaxation": {"source": "a calculated one from the Alexandria database", "space_group": "I-4m2", "cell": {"a": 4.543, "c": 12.616}, "sites": [["Ba", "2a", 0, 0, 0], ["Ag", "2c", 0, 0.5, 0.25], ["Au", "4e", 0, 0, 0.3891], ["Sn", "2d", 0, 0.5, 0.75]]}}, "values": {"formation_energy_eV_per_atom": -0.523, "energy_above_hull_meV_per_atom": 42, "cohesive_energy_eV_per_atom": 3.53, "band_gap_eV": 0.0, "states_at_fermi_level_per_eV_per_atom": 0.42, "unenhanced_sommerfeld_coefficient_mJ_per_K2_per_mol_of_atoms": 0.98, "density_g_per_cm3": 9.96, "volume_Å3_per_atom": 25.28, "magnetic_order": "none", "formation_energy_with_spin_orbit_eV_per_atom": -0.526, "band_gap_with_spin_orbit_eV": 0.0, "states_at_fermi_level_with_spin_orbit_per_eV_per_atom": 0.4, "dimensions_of_bonding": 3, "is_polar": false, "nearest_neighbours_Å": {"Au–Au": 2.76, "Ag–Au": 2.82, "Au–Sn": 2.82, "Ba–Au": 3.51}, "neighbours": {"Ba": "8 Au at 3.51 Å, 4 Ag at 3.80 Å and 4 Sn at 3.80 Å", "Ag": "4 Au at 2.82 Å, 4 Sn at 3.23 Å and 4 Ba at 3.80 Å [distorted cuboctahedron]", "Au": "1 Au at 2.76 Å, 2 Ag at 2.82 Å, 2 Sn at 2.82 Å and 4 Ba at 3.51 Å", "Sn": "4 Au at 2.82 Å, 4 Ag at 3.23 Å and 4 Ba at 3.80 Å [distorted cuboctahedron]"}, "lowest_mixture_of_other_formulas": [{"formula": "BaAu2Sn2", "space_group": "P4/nmm", "share_of_atoms": 0.5, "formation_energy_eV_per_atom": -0.641}, {"formula": "BaAu2", "space_group": "P6/mmm", "share_of_atoms": 0.3, "formation_energy_eV_per_atom": -0.816, "structure_is_from": "the Materials Project"}, {"formula": "Ag", "share_of_atoms": 0.2}], "energy_above_that_mixture_meV_per_atom": 42}, "notes_on_the_results": {"notes": ["No lower state came from starting with parallel or opposed spins."]}, "run_times": {"relaxation_and_ground_state": ["The learned potential PET-MAD, first guess at the structure, which DFT may not use (5 atoms): 13 s on 4 vCPUs (AMD EPYC).", "r²SCAN single point, 10 runs: from 9 s (5 atoms, 243 k-points, light settings) to 49 s (10 atoms, 128 k-points, spin-polarised, light settings) on 4 vCPUs (AMD EPYC), summing to 3.1 min.", "r²SCAN single point (10 atoms, 144 k-points, spin-polarised, light settings): 22 s on 16 vCPUs (AMD EPYC).", "r²SCAN relaxation (5 atoms, 288 k-points, 4 steps): 18 s on 4 vCPUs (AMD EPYC).", "r²SCAN single point with band energies (5 atoms, 400 k-points, bands at 153 k-points): 34 s on 4 vCPUs (AMD EPYC).", "r²SCAN single point with density of states (5 atoms, 147 k-points, 1,176-point k-mesh for the density of states): 22 s on 4 vCPUs (AMD EPYC).", "r²SCAN+SOC single point with density of states (5 atoms, 147 k-points, 1,176-point k-mesh for the density of states): 20 s on 16 vCPUs (AMD EPYC).", "Together these used 29 vCPU-minutes."]}}